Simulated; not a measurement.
{"formula": "K2Cr2NpS6", "space_group": "C2/m", "property": "a calculation that gave no result", "of": {"calculation": "an absorption spectrum", "settings": {"gap": "HSE06", "wavelength": 589, "thickness": 500}}, "method": {"name": "an absorption spectrum, for the crystal as relaxed in r²SCAN", "program": "dft"}, "notes": ["The remaining notes are on the crystal's structure and ground state.", "A partly filled 5f shell has several states in r²SCAN, and a calculation can end in one that is up to 0.1 eV per atom above the lowest, with another gap and another ranking of the magnetic orders.", "The ground state's moments on neptunium are the spins alone, without the orbital moments that spin–orbit coupling brings. The real moments on neptunium, and their order, may be quite different, or they may vanish.", "With moments on an open 5f shell, the gap in r²SCAN was typically one to two thirds of HSE06's in our tests, both without spin–orbit coupling, which may narrow them.", "r²SCAN can choose the wrong magnetic order, or give one to a crystal that really has none."], "caution": "The crystal's structure or ground state is in some doubt; see the notes after the results.", "structure": {"cell": {"a": 6.317, "b": 11.107, "c": 7.748, "beta": 105.16}, "sites": [["K", "4g", 0, 0.1619, 0], ["Cr", "4h", 0, 0.3333, 0.5], ["Np", "2c", 0, 0, 0.5], ["S", "4i", 0.3037, 0, 0.3147], ["S", "8j", 0.2375, 0.1809, 0.6828]], "relaxed_in": "r²SCAN", "starting_structure": "a calculated one from the Alexandria database"}, "ground_state": {"method": "r²SCAN", "program": "dft", "energy_above_hull_meV_per_atom": 2, "magnetic_order": "ferromagnetic", "kind_of_order_is_decided_in_this_method": false}, "notes_on_the_results": {"notes": ["The electrons settled in another state when the spectrum was calculated.", "The remaining notes are on the crystal's structure and ground state.", "The magnetic order is undecided, since the runs disagree on how the lowest states rank.", "The magnetic order is in doubt, since the runs that ranked the orders may have filled the orbitals differently."]}, "run_times": {"this_calculation": ["r²SCAN single point with independent-particle optics (11 atoms, 180 k-points, 1 k-point for the optics, 39 empty bands, spin-polarised): 37 s on 16 vCPUs (AMD EPYC)."]}}